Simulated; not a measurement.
{"formula": "LiNpHfS4", "space_group": "Imma", "property": "relaxed structure and formation energy", "method": {"name": "r²SCAN", "program": "dft", "known_error": "On compounds of Pa to Cm in our tests, with or without rVV10, it missed over 50 measured formation enthalpies by 0.07 to 0.08 eV per atom and 147 volumes by 2.2% on average."}, "notes": ["A learned potential took the relaxation's first steps, and DFT finished it. No distortion of lower symmetry was looked for, except any that an order of spins or orbitals brings, so the crystal may be unstable against one.", "The values with spin–orbit coupling rest on a further run, with no atom moved and the spins started along c. All the others leave it out. With Pa to Cm we haven't tested the coupling's effect on the formation energy against measurement, and it can differ much between functionals and between programs.", "The hull is built from a list of measured and predicted phases of these elements, in the same method. Most of those were relaxed by a learned potential and then loosely by DFT, which in a few left the potential's cell as it was.", "In our tests the cohesive energies of 22 transition metals missed by 0.4 eV per atom on average, and a compound carries its elements' errors in proportion.", "In our tests the cohesive energies of Th to Cm missed by up to 1 eV per atom.", "A label such as S1 counts that element's sites, in the structure's order.", "The formation energy is relative to bcc Li, α-Np, hcp Hf and orthorhombic S₈.", "Our list of phases has no other structure of this formula, so none was compared.", "A partly filled 5f shell has several states in r²SCAN, and a calculation can end in one that is up to 0.1 eV per atom above the lowest, with another gap and another ranking of the magnetic orders.", "The moments on neptunium are the spins alone, without the orbital moment, which opposes the spin and is usually as large or larger. The real moments on neptunium, and their order, may be quite different, or they may vanish.", "Neptunium has no stable isotope, so this crystal is radioactive.", "r²SCAN can give a metal moments that are too large, or that the real one lacks, and can choose the wrong order."], "caution": "Some of these results are doubtful; see the notes after them.", "values": {"formation_energy_eV_per_atom": -1.876, "energy_above_hull_meV_per_atom": 35, "cohesive_energy_eV_per_atom": 5.32, "band_gap_eV": 0.0, "states_at_fermi_level_per_eV_per_atom": 0.04, "unenhanced_sommerfeld_coefficient_mJ_per_K2_per_mol_of_atoms": 0.09, "density_g_per_cm3": 5.45, "volume_Å3_per_atom": 23.96, "magnetic_order": "ferromagnetic", "kind_of_order_is_decided_in_this_method": false, "net_moment_μB_per_formula_unit": 4.0, "formation_energy_with_spin_orbit_eV_per_atom": -1.849, "band_gap_with_spin_orbit_eV": 0.0, "states_at_fermi_level_with_spin_orbit_per_eV_per_atom": 0.07, "dimensions_of_bonding": 3, "is_polar": false, "nearest_neighbours_Å": {"Li–S": 2.44, "Hf–S": 2.54, "Np–S": 2.77}, "neighbours": {"Li": "4 S (2 at 2.44 and 2 at 2.66 Å) [LiS₄ tetrahedron, angles 99 to 117°]", "Np": "6 S (4 at 2.77 and 2 at 2.80 Å) [NpS₆ octahedron, angles 82 to 98°]", "Hf": "6 S (2 at 2.54 and 4 at 2.58 Å) [HfS₆ octahedron, angles 87 to 93°]", "S1": "2 Hf at 2.58 Å, 1 Li at 2.66 Å and 1 Np at 2.80 Å", "S2": "1 Li at 2.44 Å, 1 Hf at 2.54 Å and 2 Np at 2.77 Å"}, "shortest_distances_of_other_pairs_Å": {"Hf–Hf": 3.74, "Np–Hf": 3.91}, "lowest_mixture_of_other_formulas": [{"formula": "Li2HfS3", "space_group": "C2/m", "share_of_atoms": 0.429, "formation_energy_eV_per_atom": -1.739, "structure_is_from": "Alexandria"}, {"formula": "Np2S3", "space_group": "Pnma", "share_of_atoms": 0.357, "formation_energy_eV_per_atom": -2.181, "structure_is_from": "the Materials Project"}, {"formula": "HfS2", "space_group": "P-3m1", "share_of_atoms": 0.214, "formation_energy_eV_per_atom": -1.804, "structure_is_from": "the Materials Project"}], "energy_above_that_mixture_meV_per_atom": 35}, "structure": {"cell": {"a": 7.489, "b": 8.093, "c": 11.068}, "sites": [["Li", "4e", 0, 0.25, 0.6222], ["Np", "4a", 0, 0, 0], ["Hf", "4c", 0.25, 0.25, 0.25], ["S", "8h", 0, 0.0305, 0.2519], ["S", "8i", 0.2509, 0.25, 0.0206]], "relaxed_in": "r²SCAN", "before_relaxation": {"source": "a calculated one from the Alexandria database", "space_group": "Imma", "cell": {"a": 7.458, "b": 7.989, "c": 10.923}, "sites": [["Li", "4e", 0, 0.25, 0.6291], ["Np", "4a", 0, 0, 0], ["Hf", "4c", 0.25, 0.25, 0.25], ["S", "8h", 0, 0.0267, 0.251], ["S", "8i", 0.2472, 0.25, 0.0161]]}}, "notes_on_the_results": {"notes": ["The states at the Fermi level are averaged over about 0.1 eV. Its bands overlap so little that this average may be what gives it most of them, so they and the Sommerfeld coefficient are only rough.", "Another state ties with parallel spins, which are shown by convention.", "Through its 4 S, Li shares corners with 6 Np and 6 Hf. Through its 6 S, Np shares edges with 2 Np and 4 Hf, and corners with 6 Li. Through its 6 S, Hf shares edges with 4 Np and 2 Hf, and corners with 6 Li.", "The magnetic order is undecided, since the lowest states are too close to rank with confidence.", "Any gap is under 0.05 eV, as the valence and conduction bands touch or nearly do. r²SCAN puts the filled 5f levels of neptunium too high and the empty ones too low, which can close a gap, and then makes its magnetic order unreliable.", "With spin–orbit coupling it has no gap, as the valence and conduction bands, of both spins together, touch. Without it there is none, as they touch.", "Its bands, in r²SCAN, touch or overlap only slightly, and that functional can close a real gap."]}, "run_times": {"relaxation_and_ground_state": ["The learned potential PET-OMat, first guess at the structure, which DFT may not use (14 atoms): 7 s on 4 vCPUs (AMD EPYC).", "r²SCAN single point (14 atoms, 3×3×3 k-mesh, spin-polarised): 83 s on 4 vCPUs (Intel Xeon).", "r²SCAN single point, 11 runs (spin-polarised): from 15 s (14 atoms, 5×5×5 k-mesh, light settings) to 3.9 min (28 atoms, 144 k-points) on 16 vCPUs, summing to 13 min.", "r²SCAN relaxation (14 atoms, 5×5×5 k-mesh, spin-polarised, 7 steps): 2.1 min on 16 vCPUs (Intel Xeon).", "r²SCAN single point with band energies, 4 runs (14 atoms, 288 k-points, spin-polarised): from 63 s (bands at 16 k-points) to 2.8 min (bands at 124 k-points) on 16 vCPUs (Intel Xeon), summing to 6.2 min.", "r²SCAN single point with density of states (14 atoms, 4×4×4 k-mesh, 8×8×8 k-mesh for the density of states, spin-polarised): 49 s on 16 vCPUs (Intel Xeon).", "r²SCAN+SOC single point with density of states (14 atoms, 4×4×4 k-mesh, 8×8×8 k-mesh for the density of states): 6.1 min on 16 vCPUs (Intel Xeon).", "r²SCAN+SOC single point with band energies (14 atoms, 4×4×4 k-mesh, bands at 13 k-points): 3.4 min on 16 vCPUs (Intel Xeon).", "Together these used 8.4 vCPU-hours."]}}